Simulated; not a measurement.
{"formula": "Mg2Pd3Si", "space_group": "Cmmm", "property": "electric field gradients and quadrupole couplings", "method": {"name": "r²SCAN", "program": "our DFT code", "known_error": "In our tests on 74 crystals, 83 quadrupole couplings of various elements lay typically 10% from the measured ones, and within 25% four times in five, though small ones can be far off."}, "notes": ["The gradients are for atoms at rest. Vzz is the tensor's principal value of largest size. A coupling is the size of eQVzz/h, for the isotope's tabulated quadrupole moment Q (Stone, IAEA, INDC(NDS)-0833, 2021). A site's number counts its element's sites in the structure's order."], "caution": "Some of these results are doubtful; see the notes after them.", "structure": {"cell": {"a": 4.324, "b": 13.04, "c": 6.401}, "sites": [["Mg", "2a", 0, 0, 0], ["Mg", "2d", 0, 0, 0.5], ["Mg", "4i", 0, 0.334, 0], ["Pd", "4l", 0, 0.5, 0.2641], ["Pd", "8n", 0, 0.1772, 0.2821], ["Si", "4j", 0, 0.3437, 0.5]], "relaxed_in": "r²SCAN", "starting_structure": "a calculated one from the Alexandria database"}, "values": {"sites": {"Mg1": {"Vzz_1e21_V_per_m2": 0.84, "asymmetry": 0.3, "Vzz_axis": "along b", "isotope": "25Mg", "quadrupole_coupling_size_MHz": 4.03, "highest_NQR_line_MHz": 1.19}, "Mg2": {"Vzz_1e21_V_per_m2": -0.4, "asymmetry": 0.68, "Vzz_axis": "along c", "isotope": "25Mg", "quadrupole_coupling_size_MHz": 1.91, "highest_NQR_line_MHz": 0.533}, "Mg3": {"Vzz_1e21_V_per_m2": -0.54, "asymmetry": 0.36, "Vzz_axis": "along b", "isotope": "25Mg", "quadrupole_coupling_size_MHz": 2.62, "highest_NQR_line_MHz": 0.767}, "Pd1": {"Vzz_1e21_V_per_m2": 2.22, "asymmetry": 0.6, "isotope": "105Pd", "quadrupole_coupling_size_MHz": 35.4, "highest_NQR_line_MHz": 10.0}, "Pd2": {"Vzz_1e21_V_per_m2": 1.22, "asymmetry": 0.96, "isotope": "105Pd", "quadrupole_coupling_size_MHz": 19.5, "highest_NQR_line_MHz": 5.2}, "Si": {"Vzz_1e21_V_per_m2": 0.18, "asymmetry": 0.09}}}, "ground_state": {"method": "r²SCAN", "program": "our DFT code", "energy_above_hull_meV_per_atom": 35, "magnetic_order": "none"}, "notes_on_the_results": {"notes": ["At Mg3, a coarser mesh of k-points changes the gradient by 8%.", "The gradient at Pd1 and Pd2 is what is left of large parts that cancel. In our repeats of gradients over 0.3 × 10²¹ V/m² that passed our other checks, our DFT code's and VASP's sizes differed by over a quarter at 3 of 36 sites of Pd and 12 of 55 of Pt.", "At Pd1, Pd2 and Si, a coarser mesh of k-points may change the gradient by up to a quarter, or by 0.04 × 10²¹ V/m² where it is small.", "Where the asymmetry is near 1, Vzz's sign and axis say little.", "The remaining notes are on the crystal's structure and ground state.", "Another structure of this formula, one built by analogy with a form of Mg₂Ni₃Si, in space group R-3m, lies 28 meV per atom below the crystal."]}, "run_times": {"this_property": ["Our DFT code, r²SCAN single point with electric field gradients (12 atoms, 1,050 k-points): 24 s on 16 vCPUs (Intel Xeon).", "Our DFT code, r²SCAN single point with electric field gradients (12 atoms, 480 k-points): 43 s on 4 vCPUs (Intel Xeon).", "Together these used 9.3 vCPU-minutes."]}}